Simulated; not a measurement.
{"material": "amorphous Y₀.₇Zr₀.₃O₁.₆₅ on 4H-SiC", "family": "amorphous insulators on GaN and silicon carbide", "design": {"channel": "4H-SiC", "host": "Y", "guest": "Zr", "share": 0.3, "nitrogen": 0}, "what": "one periodic stack of amorphous Y₀.₇Zr₀.₃O₁.₆₅ and 4H-SiC(0001), with two interfaces", "formula": "Y24Zr10C120H24O68Si120", "method": "Quenched from the melt with the learned potential PET-MAD, and partly relaxed in r²SCAN with the channel's inner planes held. The barriers use this stack's line-up, HSE06 edges for the channel, and dielectric-dependent PBE0 edges for the vibrating glass. The channel is two mirrored halves, whose backs are capped with hydrogen and face each other across a gap.", "check_against_measurements": {"summary": "Barriers for holes were compared with 18 photoemission values from three groups, mostly of simple oxides on GaN. A change of insulator within one group's values was 0.63 eV off, against 1.03 eV for predicting no change, but among the metal oxides alone it was hardly better than predicting no change. Barriers for electrons failed the same check (1.6 eV off, no better than no change), and oxynitrides, the interface's own dipole and the other properties are unchecked.", "properties": {"barrier for holes": {"bar": "missed, with an error in a change of 0.63 eV, where 0.5 was allowed and predicting no change gives 1.03", "least_change_taken_as_resolved": "0.65 eV"}}, "failed": {"barrier for electrons": "an error in a change of 1.63 eV, against a bar of 0.50 and 1.60 for predicting no change"}}, "known_limit": "Against 12 measured cases on GaN and SiC, ten of this method's conduction edges were within about 0.8 eV, as often high as low. MgO's was about 3 eV too low, and that of an oxide of Al and Ti 1.5 eV too high. So a change in the barrier for electrons between insulators was no better than predicting none.", "caveats": ["By our own rule, a cell is partly crystallised if its cations' strongest Bragg peak is over half a perfect crystal's. Glassy ones have 0.15 to 0.4 of it, and some lie between.", "The hybrid's gaps of these glasses can miss those of real films by about 2 eV either way. Silica's is 9.9 eV against a measured 8.9 (Afanas'ev and Stesmans, 2000), and MgO's barriers on GaN are 2.3 eV for holes and 0.1 for electrons, against a measured 1.2 and 2.8 (Supardan and colleagues, 2019)."], "caution": "Some of these results are doubtful; see the notes after them.", "quench_ps": 13.8, "partly_crystallised": false, "strongest_bragg_peak_of_the_cations": 0.415, "barriers_ev": {"electrons": 0.256, "holes": 2.637}, "r2scan_gap_at_one_k_point_ev": 1.888, "largest_force_left_ev_angstrom": 0.05, "structure_from_learned_potential": {"lattice_angstrom": [[9.228, 5.328, 0.0], [-9.228, 5.328, 0.0], [0.0, 0.0, 44.928]], "sites_fractional": [["Si", 0.0028, 0.5023, 0.611], ["Si", 0.1666, 0.8356, 0.6103], ["Si", 0.9987, 0.0069, 0.6105], ["Si", 0.1653, 0.3361, 0.6112], ["Si", 0.337, 0.6781, 0.6099], ["Si", 0.3404, 0.1724, 0.6094], ["Si", 0.4918, 0.4997, 0.6092], ["Si", 0.6704, 0.8288, 0.6105], ["Si", 0.502, 0.0044, 0.6112], ["Si", 0.6702, 0.3468, 0.6105], ["Si", 0.8418, 0.6718, 0.6091], ["Si", 0.826, 0.1631, 0.6115], ["C", 0.1669, 0.67, 0.5962], ["C", 0.3342, 0.0012, 0.5965], ["C", 0.1698, 0.1714, 0.5969], ["C", 0.329, 0.5045, 0.5961], ["C", 0.5067, 0.8393, 0.5964], ["C", 0.5013, 0.3387, 0.5954], ["C", 0.6674, 0.6626, 0.5963], ["C", 0.8315, 0.0005, 0.5962], ["C", 0.666, 0.1738, 0.5972], ["C", 0.8392, 0.5048, 0.5957], ["C", 0.0031, 0.8411, 0.5961], ["C", 0.9968, 0.3317, 0.5976], ["Si", 0.1665, 0.6671, 0.5541], ["Si", 0.3334, 0.9998, 0.5542], ["Si", 0.1671, 0.1676, 0.5544], ["Si", 0.3321, 0.5005, 0.554], ["Si", 0.5015, 0.8347, 0.5543], ["Si", 0.5003, 0.3342, 0.5537], ["Si", 0.6667, 0.6657, 0.554], ["Si", 0.8327, 0.0, 0.5542], ["Si", 0.6666, 0.168, 0.5546], ["Si", 0.8344, 0.5004, 0.5539], ["Si", 0.0006, 0.835, 0.554], ["Si", 0.9992, 0.3328, 0.5547], ["C", 0.1667, 0.5, 0.54], ["C", 0.3333, 0.8333, 0.54], ["C", 0.1667, 1.0, 0.54], ["C", 0.3333, 0.3333, 0.54], ["C", 0.5, 0.6667, 0.54], ["C", 0.5, 0.1667, 0.54], ["C", 0.6667, 0.5, 0.54], ["C", 0.8333, 0.8333, 0.54], ["C", 0.6667, 1.0, 0.54], ["C", 0.8333, 0.3333, 0.54], ["C", 0.0, 0.6667, 0.54], ["C", 0.0, 0.1667, 0.54], ["Si", 0.1667, 0.5, 0.4979], ["Si", 0.3333, 0.8333, 0.4979], ["Si", 0.1667, 1.0, 0.4979], ["Si", 0.3333, 0.3333, 0.4979], ["Si", 0.5, 0.6667, 0.4979], ["Si", 0.5, 0.1667, 0.4979], ["Si", 0.6667, 0.5, 0.4979], ["Si", 0.8333, 0.8333, 0.4979], ["Si", 0.6667, 1.0, 0.4979], ["Si", 0.8333, 0.3333, 0.4979], ["Si", 0.0, 0.6667, 0.4979], ["Si", 0.0, 0.1667, 0.4979], ["C", 0.1667, 0.6667, 0.4838], ["C", 0.3333, 0.0, 0.4838], ["C", 0.1667, 0.1667, 0.4838], ["C", 0.3333, 0.5, 0.4838], ["C", 0.5, 0.8333, 0.4838], ["C", 0.5, 0.3333, 0.4838], ["C", 0.6667, 0.6667, 0.4838], ["C", 0.8333, 0.0, 0.4838], ["C", 0.6667, 0.1667, 0.4838], ["C", 0.8333, 0.5, 0.4838], ["C", 0.0, 0.8333, 0.4838], ["C", 0.0, 0.3333, 0.4838], ["Si", 0.1667, 0.6667, 0.4418], ["Si", 0.3333, 0.0, 0.4418], ["Si", 0.1667, 0.1667, 0.4418], ["Si", 0.3333, 0.5, 0.4418], ["Si", 0.5, 0.8333, 0.4418], ["Si", 0.5, 0.3333, 0.4418], ["Si", 0.6667, 0.6667, 0.4418], ["Si", 0.8333, 0.0, 0.4418], ["Si", 0.6667, 0.1667, 0.4418], ["Si", 0.8333, 0.5, 0.4418], ["Si", 0.0, 0.8333, 0.4418], ["Si", 0.0, 0.3333, 0.4418], ["C", 1.0, 0.5, 0.4279], ["C", 0.1667, 0.8333, 0.4279], ["C", 0.0, 0.0, 0.4279], ["C", 0.1667, 0.3333, 0.4279], ["C", 0.3333, 0.6667, 0.4279], ["C", 0.3333, 0.1667, 0.4279], ["C", 0.5, 0.5, 0.4279], ["C", 0.6667, 0.8333, 0.4279], ["C", 0.5, 1.0, 0.4279], ["C", 0.6667, 0.3333, 0.4279], ["C", 0.8333, 0.6667, 0.4279], ["C", 0.8333, 0.1667, 0.4279], ["Si", 1.0, 0.5, 0.3858], ["Si", 0.1667, 0.8333, 0.3858], ["Si", 0.0, 0.0, 0.3858], ["Si", 0.1667, 0.3333, 0.3858], ["Si", 0.3333, 0.6667, 0.3858], ["Si", 0.3333, 0.1667, 0.3858], ["Si", 0.5, 0.5, 0.3858], ["Si", 0.6667, 0.8333, 0.3858], ["Si", 0.5, 1.0, 0.3858], ["Si", 0.6667, 0.3333, 0.3858], ["Si", 0.8333, 0.6667, 0.3858], ["Si", 0.8333, 0.1667, 0.3858], ["C", 0.1667, 0.6667, 0.3718], ["C", 0.3333, 0.0, 0.3718], ["C", 0.1667, 0.1667, 0.3718], ["C", 0.3333, 0.5, 0.3718], ["C", 0.5, 0.8333, 0.3718], ["C", 0.5, 0.3333, 0.3718], ["C", 0.6667, 0.6667, 0.3718], ["C", 0.8333, 0.0, 0.3718], ["C", 0.6667, 0.1667, 0.3718], ["C", 0.8333, 0.5, 0.3718], ["C", 0.0, 0.8333, 0.3718], ["C", 0.0, 0.3333, 0.3718], ["H", 0.1667, 0.6667, 0.3479], ["H", 0.3333, 0.0, 0.3479], ["H", 0.1667, 0.1667, 0.3479], ["H", 0.3333, 0.5, 0.3479], ["H", 0.5, 0.8333, 0.3479], ["H", 0.5, 0.3333, 0.3479], ["H", 0.6667, 0.6667, 0.3479], ["H", 0.8333, 0.0, 0.3479], ["H", 0.6667, 0.1667, 0.3479], ["H", 0.8333, 0.5, 0.3479], ["H", 0.0, 0.8333, 0.3479], ["H", 0.0, 0.3333, 0.3479], ["Si", 0.9999, 0.4962, 0.9992], ["Si", 0.1669, 0.8251, 0.002], ["Si", 0.0074, 0.9987, 0.9991], ["Si", 0.1667, 0.3315, 0.0006], ["Si", 0.3335, 0.6593, 0.0001], ["Si", 0.336, 0.1739, 0.0003], ["Si", 0.5079, 0.502, 0.0017], ["Si", 0.667, 0.8342, 0.999], ["Si", 0.4931, 0.9968, 0.9995], ["Si", 0.6668, 0.3314, 0.0013], ["Si", 0.8345, 0.6664, 0.0004], ["Si", 0.8355, 0.1654, 0.9982], ["C", 0.1672, 0.6596, 0.0149], ["C", 0.3308, 0.0009, 0.014], ["C", 0.1669, 0.1669, 0.0142], ["C", 0.336, 0.4953, 0.0142], ["C", 0.4986, 0.832, 0.013], ["C", 0.5037, 0.3345, 0.0152], ["C", 0.67, 0.6699, 0.0145], ["C", 0.8374, 0.0003, 0.0125], ["C", 0.6667, 0.1626, 0.0128], ["C", 0.8343, 0.499, 0.0138], ["C", 0.0013, 0.8309, 0.0142], ["C", 0.9994, 0.3303, 0.0134], ["Si", 0.1667, 0.6651, 0.0563], ["Si", 0.333, 0.0004, 0.056], ["Si", 0.1664, 0.1665, 0.0561], ["Si", 0.3336, 0.4991, 0.0562], ["Si", 0.4996, 0.8332, 0.0555], ["Si", 0.5005, 0.3335, 0.0567], ["Si", 0.6674, 0.6676, 0.0563], ["Si", 0.8343, 0.0004, 0.0553], ["Si", 0.6669, 0.1656, 0.0556], ["Si", 0.8338, 0.5002, 0.056], ["Si", 0.9999, 0.8331, 0.0561], ["Si", 0.9997, 0.3326, 0.0558], ["C", 0.1667, 0.5, 0.0699], ["C", 0.3333, 0.8333, 0.0699], ["C", 0.1667, 1.0, 0.0699], ["C", 0.3333, 0.3333, 0.0699], ["C", 0.5, 0.6667, 0.0699], ["C", 0.5, 0.1667, 0.0699], ["C", 0.6667, 0.5, 0.0699], ["C", 0.8333, 0.8333, 0.0699], ["C", 0.6667, 1.0, 0.0699], ["C", 0.8333, 0.3333, 0.0699], ["C", 0.0, 0.6667, 0.0699], ["C", 0.0, 0.1667, 0.0699], ["Si", 0.1667, 0.5, 0.1121], ["Si", 0.3333, 0.8333, 0.1121], ["Si", 0.1667, 1.0, 0.1121], ["Si", 0.3333, 0.3333, 0.1121], ["Si", 0.5, 0.6667, 0.1121], ["Si", 0.5, 0.1667, 0.1121], ["Si", 0.6667, 0.5, 0.1121], ["Si", 0.8333, 0.8333, 0.1121], ["Si", 0.6667, 1.0, 0.1121], ["Si", 0.8333, 0.3333, 0.1121], ["Si", 0.0, 0.6667, 0.1121], ["Si", 0.0, 0.1667, 0.1121], ["C", 0.1667, 0.6667, 0.1261], ["C", 0.3333, 0.0, 0.1261], ["C", 0.1667, 0.1667, 0.1261], ["C", 0.3333, 0.5, 0.1261], ["C", 0.5, 0.8333, 0.1261], ["C", 0.5, 0.3333, 0.1261], ["C", 0.6667, 0.6667, 0.1261], ["C", 0.8333, 0.0, 0.1261], ["C", 0.6667, 0.1667, 0.1261], ["C", 0.8333, 0.5, 0.1261], ["C", 0.0, 0.8333, 0.1261], ["C", 0.0, 0.3333, 0.1261], ["Si", 0.1667, 0.6667, 0.1681], ["Si", 0.3333, 0.0, 0.1681], ["Si", 0.1667, 0.1667, 0.1681], ["Si", 0.3333, 0.5, 0.1681], ["Si", 0.5, 0.8333, 0.1681], ["Si", 0.5, 0.3333, 0.1681], ["Si", 0.6667, 0.6667, 0.1681], ["Si", 0.8333, 0.0, 0.1681], ["Si", 0.6667, 0.1667, 0.1681], ["Si", 0.8333, 0.5, 0.1681], ["Si", 0.0, 0.8333, 0.1681], ["Si", 0.0, 0.3333, 0.1681], ["C", 1.0, 0.5, 0.182], ["C", 0.1667, 0.8333, 0.182], ["C", 0.0, 0.0, 0.182], ["C", 0.1667, 0.3333, 0.182], ["C", 0.3333, 0.6667, 0.182], ["C", 0.3333, 0.1667, 0.182], ["C", 0.5, 0.5, 0.182], ["C", 0.6667, 0.8333, 0.182], ["C", 0.5, 1.0, 0.182], ["C", 0.6667, 0.3333, 0.182], ["C", 0.8333, 0.6667, 0.182], ["C", 0.8333, 0.1667, 0.182], ["Si", 1.0, 0.5, 0.2242], ["Si", 0.1667, 0.8333, 0.2242], ["Si", 0.0, 0.0, 0.2242], ["Si", 0.1667, 0.3333, 0.2242], ["Si", 0.3333, 0.6667, 0.2242], ["Si", 0.3333, 0.1667, 0.2242], ["Si", 0.5, 0.5, 0.2242], ["Si", 0.6667, 0.8333, 0.2242], ["Si", 0.5, 1.0, 0.2242], ["Si", 0.6667, 0.3333, 0.2242], ["Si", 0.8333, 0.6667, 0.2242], ["Si", 0.8333, 0.1667, 0.2242], ["C", 0.1667, 0.6667, 0.2382], ["C", 0.3333, 0.0, 0.2382], ["C", 0.1667, 0.1667, 0.2382], ["C", 0.3333, 0.5, 0.2382], ["C", 0.5, 0.8333, 0.2382], ["C", 0.5, 0.3333, 0.2382], ["C", 0.6667, 0.6667, 0.2382], ["C", 0.8333, 0.0, 0.2382], ["C", 0.6667, 0.1667, 0.2382], ["C", 0.8333, 0.5, 0.2382], ["C", 0.0, 0.8333, 0.2382], ["C", 0.0, 0.3333, 0.2382], ["H", 0.1667, 0.6667, 0.262], ["H", 0.3333, 0.0, 0.262], ["H", 0.1667, 0.1667, 0.262], ["H", 0.3333, 0.5, 0.262], ["H", 0.5, 0.8333, 0.262], ["H", 0.5, 0.3333, 0.262], ["H", 0.6667, 0.6667, 0.262], ["H", 0.8333, 0.0, 0.262], ["H", 0.6667, 0.1667, 0.262], ["H", 0.8333, 0.5, 0.262], ["H", 0.0, 0.8333, 0.262], ["H", 0.0, 0.3333, 0.262], ["O", 0.1273, 0.8018, 0.811], ["Zr", 0.0782, 0.4843, 0.742], ["Zr", 0.0123, 0.2552, 0.9276], ["O", 0.7638, 0.6698, 0.9056], ["Y", 0.5421, 0.2018, 0.6778], ["Y", 0.1425, 0.7962, 0.8609], ["O", 0.6729, 0.839, 0.9629], ["Y", 0.7102, 0.4968, 0.7428], ["O", 0.1706, 0.8073, 0.9661], ["O", 0.7668, 0.7922, 0.8397], ["O", 0.3467, 0.0761, 0.7077], ["Y", 0.663, 0.5811, 0.671], ["O", 0.0231, 0.4083, 0.8992], ["O", 0.8406, 0.1734, 0.9604], ["O", 0.6247, 0.327, 0.8549], ["O", 0.8081, 0.1409, 0.6479], ["O", 0.3654, 0.2636, 0.7853], ["O", 0.2529, 0.5799, 0.774], ["O", 0.0672, 0.8491, 0.703], ["O", 0.6708, 0.3781, 0.6465], ["Y", 0.3391, 0.2862, 0.7328], ["O", 0.5259, 0.5076, 0.9648], ["O", 0.2659, 0.4649, 0.7228], ["Zr", 0.8352, 0.3689, 0.866], ["O", 0.5332, 0.7392, 0.7919], ["O", 0.8229, 0.0078, 0.7119], ["O", 0.6691, 0.5048, 0.804], ["O", 0.1613, 0.8081, 0.9079], ["O", 0.9164, 0.5938, 0.8559], ["Y", 0.1657, 0.6372, 0.9338], ["O", 0.6644, 0.2868, 0.7583], ["O", 0.1662, 0.9666, 0.7571], ["Y", 0.5967, 0.2536, 0.8039], ["O", 0.9112, 0.0623, 0.9075], ["O", 0.8268, 0.6651, 0.9635], ["O", 0.8621, 0.6767, 0.6457], ["O", 0.9442, 0.337, 0.7117], ["O", 0.4433, 0.4718, 0.8506], ["Y", 0.9148, 0.6097, 0.8029], ["Zr", 0.4291, 0.6597, 0.744], ["Zr", 0.3557, 0.4491, 0.9353], ["O", 0.1549, 0.8319, 0.6475], ["O", 0.8298, 0.5913, 0.7021], ["Zr", 0.254, 0.8879, 0.7287], ["O", 0.9514, 0.5603, 0.7588], ["O", 0.201, 0.2811, 0.9039], ["O", 0.1652, 0.3324, 0.9626], ["O", 0.8347, 0.7926, 0.7699], ["O", 0.4754, 0.0036, 0.9631], ["O", 0.2748, 0.6994, 0.8474], ["Y", 0.1759, 0.0306, 0.6711], ["O", 0.3951, 0.8463, 0.7511], ["O", 0.3596, 0.1776, 0.6458], ["Y", 0.7653, 0.1602, 0.7407], ["O", 0.1292, 0.1483, 0.7085], ["O", 0.7455, 0.0591, 0.79], ["Y", 0.2637, 0.9984, 0.9387], ["O", 0.9998, 0.0248, 0.647], ["Y", 0.2562, 0.5002, 0.8655], ["Y", 0.979, 0.1977, 0.6802], ["O", 0.3384, 0.195, 0.9646], ["Y", 0.4545, 0.488, 0.8007], ["Zr", 0.0101, 0.6574, 0.6767], ["Y", 0.6864, 0.5844, 0.8603], ["Y", 0.9646, 0.9359, 0.7319], ["O", 0.5369, 0.3864, 0.7054], ["Y", 0.3158, 0.5361, 0.6741], ["O", 0.5108, 0.7071, 0.7018], ["O", 0.1166, 0.3178, 0.8367], ["Y", 0.4072, 0.2421, 0.8764], ["O", 0.6171, 0.0896, 0.7051], ["O", 0.4449, 0.112, 0.9073], ["O", 0.852, 0.375, 0.8169], ["O", 0.3274, 0.6324, 0.9644], ["O", 0.4673, 0.4955, 0.6458], ["O", 0.5111, 0.5274, 0.7529], ["O", 0.3282, 0.5814, 0.9101], ["Zr", 0.9329, 0.2343, 0.8092], ["O", 0.9987, 0.4874, 0.9631], ["Zr", 0.7578, 0.8712, 0.8005], ["Y", 0.8371, 0.8592, 0.9347], ["O", 0.1655, 0.6669, 0.7093], ["Y", 0.3505, 0.8026, 0.8018], ["Zr", 0.6922, 0.497, 0.9338], ["Y", 0.6195, 0.926, 0.6772], ["O", 0.6616, 0.3312, 0.9645], ["O", 0.1932, 0.0501, 0.8568], ["O", 0.6776, 0.8053, 0.6465], ["O", 0.506, 0.0108, 0.6477], ["O", 0.025, 0.9951, 0.9626], ["O", 0.3447, 0.6999, 0.6458], ["Y", 0.2082, 0.0413, 0.8037], ["O", 0.9738, 0.0508, 0.8133], ["O", 0.1609, 0.3393, 0.6484], ["O", 0.0099, 0.5125, 0.6478], ["O", 0.8422, 0.1885, 0.8563], ["Y", 0.6363, 0.1594, 0.9335], ["O", 0.9907, 0.2991, 0.7679], ["Y", 0.0185, 0.1083, 0.8622], ["O", 0.4122, 0.0342, 0.8116], ["O", 0.5028, 0.4206, 0.9103], ["O", 0.7513, 0.3735, 0.9087]]}, "structure_after_r2scan": {"lattice_angstrom": [[9.228, 5.328, 0.0], [-9.228, 5.328, 0.0], [0.0, 0.0, 44.928]], "sites_fractional": [["Si", 0.0007, 0.5005, 0.6106], ["Si", 0.1639, 0.8329, 0.61], ["Si", 0.9965, 0.0044, 0.61], ["Si", 0.1623, 0.3329, 0.6106], ["Si", 0.3358, 0.6756, 0.61], ["Si", 0.3383, 0.1703, 0.609], ["Si", 0.4905, 0.4971, 0.609], ["Si", 0.669, 0.8277, 0.6101], ["Si", 0.4992, 0.0025, 0.6104], ["Si", 0.6683, 0.3439, 0.6102], ["Si", 0.838, 0.669, 0.609], ["Si", 0.8233, 0.1611, 0.6107], ["C", 0.1661, 0.6682, 0.5962], ["C", 0.3314, 0.999, 0.5962], ["C", 0.1679, 0.1691, 0.5966], ["C", 0.3275, 0.5023, 0.5961], ["C", 0.5046, 0.8373, 0.5964], ["C", 0.4996, 0.3366, 0.5951], ["C", 0.6652, 0.6612, 0.596], ["C", 0.83, 0.9989, 0.5958], ["C", 0.6638, 0.1716, 0.5966], ["C", 0.8372, 0.5032, 0.5956], ["C", 0.0002, 0.8382, 0.596], ["C", 0.9948, 0.3302, 0.5972], ["Si", 0.1665, 0.6669, 0.5541], ["Si", 0.3328, 0.9994, 0.5541], ["Si", 0.1669, 0.1672, 0.5542], ["Si", 0.3318, 0.5002, 0.554], ["Si", 0.5012, 0.8343, 0.5542], ["Si", 0.5001, 0.3339, 0.5536], ["Si", 0.6664, 0.6653, 0.5539], ["Si", 0.8325, 0.9996, 0.554], ["Si", 0.6662, 0.1677, 0.5544], ["Si", 0.8341, 0.5002, 0.5539], ["Si", 0.0001, 0.8344, 0.554], ["Si", 0.9987, 0.3326, 0.5546], ["C", 0.1667, 0.5, 0.54], ["C", 0.3333, 0.8333, 0.54], ["C", 0.1667, 1.0, 0.54], ["C", 0.3333, 0.3333, 0.54], ["C", 0.5, 0.6667, 0.54], ["C", 0.5, 0.1667, 0.54], ["C", 0.6667, 0.5, 0.54], ["C", 0.8333, 0.8333, 0.54], ["C", 0.6667, 1.0, 0.54], ["C", 0.8333, 0.3333, 0.54], ["C", 0.0, 0.6667, 0.54], ["C", 0.0, 0.1667, 0.54], ["Si", 0.1667, 0.5, 0.4979], ["Si", 0.3333, 0.8333, 0.4979], ["Si", 0.1667, 1.0, 0.4979], ["Si", 0.3333, 0.3333, 0.4979], ["Si", 0.5, 0.6667, 0.4979], ["Si", 0.5, 0.1667, 0.4979], ["Si", 0.6667, 0.5, 0.4979], ["Si", 0.8333, 0.8333, 0.4979], ["Si", 0.6667, 1.0, 0.4979], ["Si", 0.8333, 0.3333, 0.4979], ["Si", 0.0, 0.6667, 0.4979], ["Si", 0.0, 0.1667, 0.4979], ["C", 0.1667, 0.6667, 0.4838], ["C", 0.3333, 0.0, 0.4838], ["C", 0.1667, 0.1667, 0.4838], ["C", 0.3333, 0.5, 0.4838], ["C", 0.5, 0.8333, 0.4838], ["C", 0.5, 0.3333, 0.4838], ["C", 0.6667, 0.6667, 0.4838], ["C", 0.8333, 0.0, 0.4838], ["C", 0.6667, 0.1667, 0.4838], ["C", 0.8333, 0.5, 0.4838], ["C", 0.0, 0.8333, 0.4838], ["C", 0.0, 0.3333, 0.4838], ["Si", 0.1667, 0.6667, 0.4418], ["Si", 0.3333, 0.0, 0.4418], ["Si", 0.1667, 0.1667, 0.4418], ["Si", 0.3333, 0.5, 0.4418], ["Si", 0.5, 0.8333, 0.4418], ["Si", 0.5, 0.3333, 0.4418], ["Si", 0.6667, 0.6667, 0.4418], ["Si", 0.8333, 0.0, 0.4418], ["Si", 0.6667, 0.1667, 0.4418], ["Si", 0.8333, 0.5, 0.4418], ["Si", 0.0, 0.8333, 0.4418], ["Si", 0.0, 0.3333, 0.4418], ["C", 1.0, 0.5, 0.4279], ["C", 0.1667, 0.8333, 0.4279], ["C", 0.0, 0.0, 0.4279], ["C", 0.1667, 0.3333, 0.4279], ["C", 0.3333, 0.6667, 0.4279], ["C", 0.3333, 0.1667, 0.4279], ["C", 0.5, 0.5, 0.4279], ["C", 0.6667, 0.8333, 0.4279], ["C", 0.5, 1.0, 0.4279], ["C", 0.6667, 0.3333, 0.4279], ["C", 0.8333, 0.6667, 0.4279], ["C", 0.8333, 0.1667, 0.4279], ["Si", 1.0, 0.5, 0.3858], ["Si", 0.1667, 0.8333, 0.3858], ["Si", 0.0, 0.0, 0.3858], ["Si", 0.1667, 0.3333, 0.3858], ["Si", 0.3333, 0.6667, 0.3858], ["Si", 0.3333, 0.1667, 0.3858], ["Si", 0.5, 0.5, 0.3858], ["Si", 0.6667, 0.8333, 0.3858], ["Si", 0.5, 1.0, 0.3858], ["Si", 0.6667, 0.3333, 0.3858], ["Si", 0.8333, 0.6667, 0.3858], ["Si", 0.8333, 0.1667, 0.3858], ["C", 0.1667, 0.6667, 0.3718], ["C", 0.3333, 0.0, 0.3718], ["C", 0.1667, 0.1667, 0.3718], ["C", 0.3333, 0.5, 0.3718], ["C", 0.5, 0.8333, 0.3718], ["C", 0.5, 0.3333, 0.3718], ["C", 0.6667, 0.6667, 0.3718], ["C", 0.8333, 0.0, 0.3718], ["C", 0.6667, 0.1667, 0.3718], ["C", 0.8333, 0.5, 0.3718], ["C", 0.0, 0.8333, 0.3718], ["C", 0.0, 0.3333, 0.3718], ["H", 0.1667, 0.6667, 0.3479], ["H", 0.3333, 0.0, 0.3479], ["H", 0.1667, 0.1667, 0.3479], ["H", 0.3333, 0.5, 0.3479], ["H", 0.5, 0.8333, 0.3479], ["H", 0.5, 0.3333, 0.3479], ["H", 0.6667, 0.6667, 0.3479], ["H", 0.8333, 0.0, 0.3479], ["H", 0.6667, 0.1667, 0.3479], ["H", 0.8333, 0.5, 0.3479], ["H", 0.0, 0.8333, 0.3479], ["H", 0.0, 0.3333, 0.3479], ["Si", 0.9992, 0.4965, 0.9991], ["Si", 0.1667, 0.8256, 0.0016], ["Si", 0.0065, 0.9996, 0.9993], ["Si", 0.1666, 0.3316, 0.0006], ["Si", 0.3343, 0.6602, 0.9998], ["Si", 0.3351, 0.1729, 0.0001], ["Si", 0.5067, 0.5012, 0.0015], ["Si", 0.6658, 0.8336, 0.9991], ["Si", 0.4934, 0.9969, 0.9992], ["Si", 0.6665, 0.3312, 0.0013], ["Si", 0.834, 0.6659, 0.0007], ["Si", 0.8348, 0.165, 0.9985], ["C", 0.1673, 0.6603, 0.0145], ["C", 0.3309, 0.0006, 0.0138], ["C", 0.1669, 0.167, 0.0142], ["C", 0.3358, 0.4958, 0.014], ["C", 0.4984, 0.8322, 0.013], ["C", 0.5029, 0.3337, 0.0149], ["C", 0.6689, 0.669, 0.0144], ["C", 0.8364, 0.9998, 0.0126], ["C", 0.6665, 0.1628, 0.0128], ["C", 0.8339, 0.4987, 0.0138], ["C", 0.0012, 0.8312, 0.0139], ["C", 0.9994, 0.3307, 0.0133], ["Si", 0.1667, 0.6651, 0.0561], ["Si", 0.3328, 0.0003, 0.0559], ["Si", 0.1663, 0.1665, 0.0561], ["Si", 0.3336, 0.499, 0.0562], ["Si", 0.4995, 0.8332, 0.0555], ["Si", 0.5003, 0.3333, 0.0565], ["Si", 0.6671, 0.6673, 0.0562], ["Si", 0.8341, 0.0003, 0.0553], ["Si", 0.6667, 0.1655, 0.0556], ["Si", 0.8337, 0.5, 0.056], ["Si", 0.9999, 0.833, 0.056], ["Si", 0.9997, 0.3326, 0.0557], ["C", 0.1667, 0.5, 0.0699], ["C", 0.3333, 0.8333, 0.0699], ["C", 0.1667, 1.0, 0.0699], ["C", 0.3333, 0.3333, 0.0699], ["C", 0.5, 0.6667, 0.0699], ["C", 0.5, 0.1667, 0.0699], ["C", 0.6667, 0.5, 0.0699], ["C", 0.8333, 0.8333, 0.0699], ["C", 0.6667, 1.0, 0.0699], ["C", 0.8333, 0.3333, 0.0699], ["C", 0.0, 0.6667, 0.0699], ["C", 0.0, 0.1667, 0.0699], ["Si", 0.1667, 0.5, 0.1121], ["Si", 0.3333, 0.8333, 0.1121], ["Si", 0.1667, 1.0, 0.1121], ["Si", 0.3333, 0.3333, 0.1121], ["Si", 0.5, 0.6667, 0.1121], ["Si", 0.5, 0.1667, 0.1121], ["Si", 0.6667, 0.5, 0.1121], ["Si", 0.8333, 0.8333, 0.1121], ["Si", 0.6667, 1.0, 0.1121], ["Si", 0.8333, 0.3333, 0.1121], ["Si", 0.0, 0.6667, 0.1121], ["Si", 0.0, 0.1667, 0.1121], ["C", 0.1667, 0.6667, 0.1261], ["C", 0.3333, 0.0, 0.1261], ["C", 0.1667, 0.1667, 0.1261], ["C", 0.3333, 0.5, 0.1261], ["C", 0.5, 0.8333, 0.1261], ["C", 0.5, 0.3333, 0.1261], ["C", 0.6667, 0.6667, 0.1261], ["C", 0.8333, 0.0, 0.1261], ["C", 0.6667, 0.1667, 0.1261], ["C", 0.8333, 0.5, 0.1261], ["C", 0.0, 0.8333, 0.1261], ["C", 0.0, 0.3333, 0.1261], ["Si", 0.1667, 0.6667, 0.1681], ["Si", 0.3333, 0.0, 0.1681], ["Si", 0.1667, 0.1667, 0.1681], ["Si", 0.3333, 0.5, 0.1681], ["Si", 0.5, 0.8333, 0.1681], ["Si", 0.5, 0.3333, 0.1681], ["Si", 0.6667, 0.6667, 0.1681], ["Si", 0.8333, 0.0, 0.1681], ["Si", 0.6667, 0.1667, 0.1681], ["Si", 0.8333, 0.5, 0.1681], ["Si", 0.0, 0.8333, 0.1681], ["Si", 0.0, 0.3333, 0.1681], ["C", 1.0, 0.5, 0.182], ["C", 0.1667, 0.8333, 0.182], ["C", 0.0, 0.0, 0.182], ["C", 0.1667, 0.3333, 0.182], ["C", 0.3333, 0.6667, 0.182], ["C", 0.3333, 0.1667, 0.182], ["C", 0.5, 0.5, 0.182], ["C", 0.6667, 0.8333, 0.182], ["C", 0.5, 1.0, 0.182], ["C", 0.6667, 0.3333, 0.182], ["C", 0.8333, 0.6667, 0.182], ["C", 0.8333, 0.1667, 0.182], ["Si", 1.0, 0.5, 0.2242], ["Si", 0.1667, 0.8333, 0.2242], ["Si", 0.0, 0.0, 0.2242], ["Si", 0.1667, 0.3333, 0.2242], ["Si", 0.3333, 0.6667, 0.2242], ["Si", 0.3333, 0.1667, 0.2242], ["Si", 0.5, 0.5, 0.2242], ["Si", 0.6667, 0.8333, 0.2242], ["Si", 0.5, 1.0, 0.2242], ["Si", 0.6667, 0.3333, 0.2242], ["Si", 0.8333, 0.6667, 0.2242], ["Si", 0.8333, 0.1667, 0.2242], ["C", 0.1667, 0.6667, 0.2382], ["C", 0.3333, 0.0, 0.2382], ["C", 0.1667, 0.1667, 0.2382], ["C", 0.3333, 0.5, 0.2382], ["C", 0.5, 0.8333, 0.2382], ["C", 0.5, 0.3333, 0.2382], ["C", 0.6667, 0.6667, 0.2382], ["C", 0.8333, 0.0, 0.2382], ["C", 0.6667, 0.1667, 0.2382], ["C", 0.8333, 0.5, 0.2382], ["C", 0.0, 0.8333, 0.2382], ["C", 0.0, 0.3333, 0.2382], ["H", 0.1667, 0.6667, 0.262], ["H", 0.3333, 0.0, 0.262], ["H", 0.1667, 0.1667, 0.262], ["H", 0.3333, 0.5, 0.262], ["H", 0.5, 0.8333, 0.262], ["H", 0.5, 0.3333, 0.262], ["H", 0.6667, 0.6667, 0.262], ["H", 0.8333, 0.0, 0.262], ["H", 0.6667, 0.1667, 0.262], ["H", 0.8333, 0.5, 0.262], ["H", 0.0, 0.8333, 0.262], ["H", 0.0, 0.3333, 0.262], ["O", 0.1153, 0.7908, 0.8104], ["Zr", 0.0628, 0.4708, 0.7408], ["Zr", 0.0089, 0.2424, 0.9286], ["O", 0.7667, 0.6706, 0.9063], ["Y", 0.5395, 0.1988, 0.6769], ["Y", 0.1343, 0.7826, 0.8603], ["O", 0.6687, 0.8365, 0.963], ["Y", 0.6979, 0.4774, 0.7426], ["O", 0.1704, 0.8088, 0.9656], ["O", 0.7102, 0.7164, 0.8316], ["O", 0.3418, 0.0673, 0.707], ["Y", 0.6571, 0.5852, 0.6723], ["O", 0.0063, 0.3795, 0.8984], ["O", 0.8386, 0.1711, 0.9606], ["O", 0.6151, 0.3173, 0.8532], ["O", 0.8019, 0.1376, 0.6469], ["O", 0.3704, 0.2542, 0.7885], ["O", 0.2312, 0.5783, 0.772], ["O", 0.0606, 0.8447, 0.7025], ["O", 0.6689, 0.3724, 0.6461], ["Y", 0.3314, 0.2694, 0.7335], ["O", 0.5234, 0.5045, 0.9643], ["O", 0.2509, 0.4555, 0.722], ["Zr", 0.8243, 0.3517, 0.8654], ["O", 0.5157, 0.7244, 0.7893], ["O", 0.8141, 0.9976, 0.7098], ["O", 0.6723, 0.4782, 0.7957], ["O", 0.1664, 0.806, 0.9068], ["O", 0.9086, 0.5795, 0.8558], ["Y", 0.1665, 0.6378, 0.9346], ["O", 0.6438, 0.2604, 0.7557], ["O", 0.1632, 0.9719, 0.7565], ["Y", 0.5844, 0.2314, 0.8016], ["O", 0.904, 0.0528, 0.9077], ["O", 0.8266, 0.6641, 0.9638], ["O", 0.8538, 0.6718, 0.6458], ["O", 0.9272, 0.3226, 0.711], ["O", 0.43, 0.4501, 0.8509], ["Y", 0.9069, 0.5888, 0.8033], ["Zr", 0.4125, 0.6423, 0.7436], ["Zr", 0.3532, 0.4451, 0.9349], ["O", 0.15, 0.8276, 0.6472], ["O", 0.8215, 0.5863, 0.7022], ["Zr", 0.2453, 0.881, 0.7285], ["O", 0.933, 0.5416, 0.7582], ["O", 0.2006, 0.27, 0.9044], ["O", 0.1662, 0.3325, 0.9626], ["O", 0.8181, 0.794, 0.7671], ["O", 0.4775, 0.0038, 0.9627], ["O", 0.2591, 0.6793, 0.8459], ["Y", 0.1729, 0.027, 0.6706], ["O", 0.3881, 0.8396, 0.7496], ["O", 0.3559, 0.174, 0.6454], ["Y", 0.752, 0.1416, 0.7394], ["O", 0.124, 0.1437, 0.7077], ["O", 0.7279, 0.0465, 0.7894], ["Y", 0.2656, 0.9984, 0.9382], ["O", 0.9968, 0.0204, 0.6465], ["Y", 0.2476, 0.4859, 0.8645], ["Y", 0.9676, 0.1871, 0.6789], ["O", 0.3374, 0.1927, 0.9642], ["Y", 0.4814, 0.4926, 0.8017], ["Zr", 0.0013, 0.6524, 0.6761], ["Y", 0.6746, 0.5593, 0.8648], ["Y", 0.9573, 0.9318, 0.7305], ["O", 0.5247, 0.3767, 0.7048], ["Y", 0.3091, 0.5227, 0.6735], ["O", 0.5049, 0.6922, 0.7017], ["O", 0.1017, 0.3031, 0.8365], ["Y", 0.3967, 0.2332, 0.8756], ["O", 0.6084, 0.0781, 0.7035], ["O", 0.4456, 0.1126, 0.9072], ["O", 0.8456, 0.3596, 0.8169], ["O", 0.3301, 0.6344, 0.964], ["O", 0.4666, 0.4911, 0.6455], ["O", 0.4897, 0.5054, 0.7529], ["O", 0.3145, 0.569, 0.9093], ["Zr", 0.9181, 0.215, 0.8084], ["O", 0.9965, 0.4888, 0.9629], ["Zr", 0.7406, 0.8568, 0.7992], ["Y", 0.8343, 0.8555, 0.936], ["O", 0.1515, 0.6581, 0.7094], ["Y", 0.3363, 0.7861, 0.8004], ["Zr", 0.6898, 0.4955, 0.9351], ["Y", 0.5991, 0.9099, 0.676], ["O", 0.6629, 0.3305, 0.9644], ["O", 0.184, 0.0413, 0.8566], ["O", 0.6755, 0.8043, 0.6461], ["O", 0.4994, 0.0068, 0.6468], ["O", 0.0221, 0.9996, 0.9626], ["O", 0.3466, 0.6944, 0.6463], ["Y", 0.2034, 0.0316, 0.8043], ["O", 0.9444, 0.0242, 0.8166], ["O", 0.1547, 0.3327, 0.6477], ["O", 0.0075, 0.5102, 0.6474], ["O", 0.8224, 0.1684, 0.8558], ["Y", 0.637, 0.1595, 0.9334], ["O", 0.9812, 0.282, 0.7675], ["Y", 0.0123, 0.1058, 0.8632], ["O", 0.3991, 0.0151, 0.8113], ["O", 0.5052, 0.4256, 0.9089], ["O", 0.7432, 0.3748, 0.9074]]}, "definitions": "The barrier for holes is the channel's valence edge less the insulator's, and that for electrons is the insulator's conduction edge less the channel's. By our own rule, the glass's valence edge passes over one filled level for every 20 anions, which in oxides usually puts it 0.2 to 0.7 eV under the highest, and with nitrogen can put it further. Its conduction edge passes over up to as many empty levels that are spread over fewer than ten atoms.", "notes_on_the_results": {"caveats": ["Half or more of this design's stacks partly crystallised, so its mean barriers aren't those of a wholly amorphous insulator."]}, "run_times": ["r²SCAN and HSE06 on the channel's crystal (8 atoms): 8 s on 16 vCPUs (Intel Xeon).", "melt, quench and vibrations of the glass with PET-MAD, 6 runs (98 atoms): 1,967 to 2,085 s each on 4 vCPUs (AMD EPYC).", "r²SCAN relaxation of the glass in the DFT code, 6 runs (98 atoms): 103 to 769 s each on 16 vCPUs (AMD EPYC, Intel Xeon).", "levels of the glass in the DFT code, once with HSE06 and twice with dielectric-dependent PBE0, 6 runs (98 atoms): 238 to 758 s each on 16 vCPUs (AMD EPYC, Intel Xeon).", "melt and quench of the insulator on the channel with PET-MAD, 10 runs (270 atoms): 672 to 1,290 s each on 16 vCPUs (AMD EPYC, Intel Xeon).", "r²SCAN relaxation of the stack in the DFT code, 10 runs (366 atoms): 202 to 340 s each on 16 vCPUs (Intel Xeon)."]}